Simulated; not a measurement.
{"formula": "C10H20O6", "space_group": "P2_1", "property": "Bader charges", "method": {"name": "r²SCAN+rVV10, with Bader's analysis of the density", "program": "our DFT code", "known_error": "In our tests on over 100 crystals, our DFT code's and VASP's mean charges of an element differed by 0.01 e in the median, and by about 0.3 e at most, in perchlorates, where our DFT code's match a calculation with all the electrons."}, "notes": ["Sites are numbered by element in the order of the structure's list, and are given only where an element's atoms differ by 0.05 e or more.", "A Bader charge is not an oxidation state: in a salt it's usually smaller, and in an alloy it also counts how the atoms share the space.", "Our own script averages the atoms' charges, and gives any maximum of the density on a bond between two like atoms of a non-metal or metalloid to those atoms.", "The remaining notes are on the crystal's structure and ground state.", "In a crystal of molecules, the gap in r²SCAN+rVV10 was typically 35 to 45% narrower than by G₀W₀ in our tests."], "values": {"mean_charges_e": {"C": 0.39, "H": 0.16, "O": -1.16}, "charges_of_unlike_sites_e": {"C1": 0.51, "C2": -0.04, "C3": 0.97, "C4": 0.49, "C5": 0.48, "C6": 0.5, "C7": -0.04, "C8": -0.02, "C9": 1.04, "C10": -0.01, "H1": 0.02, "H2": 0.05, "H3": 0.03, "H4": 0.05, "H5": 0.01, "H6": 0.63, "H7": 0.05, "H8": 0.05, "H9": 0.03, "H10": 0.03, "H11": 0.65, "H12": 0.04, "H13": 0.03, "H14": 0.06, "H15": 0.05, "H16": 0.03, "H17": 0.02, "H18": 0.63, "H19": 0.63, "H20": 0.02, "O1": -1.11, "O2": -1.11, "O3": -1.24, "O4": -1.18, "O5": -1.1, "O6": -1.25}, "mean_basin_volumes_Å3": {"C": 7.3, "H": 5.7, "O": 15.2}}, "structure": {"cell": {"a": 5.779, "b": 8.364, "c": 12.155, "beta": 103.6}, "sites": [["C", "2a", 0.022, 0.0061, 0.2687], ["C", "2a", 0.0269, 1, 0.8442], ["C", "2a", 0.0282, 0.8736, 0.4349], ["C", "2a", 0.0384, 0.3276, 0.7552], ["C", "2a", 0.1146, 0.7813, 0.1633], ["C", "2a", 0.1884, 0.6064, 0.1588], ["C", "2a", 0.2237, 0.388, 0.5491], ["C", "2a", 0.2063, 0.8381, 0.544], ["C", "2a", 0.2271, 0.0378, 0.2112], ["C", "2a", 0.3967, 0.5589, 0.254], ["H", "2a", 0.0105, 0.8126, 0.0779], ["H", "2a", 0.0123, 0.3776, 0.1353], ["H", "2a", 0.07, -0.0003, 0.7615], ["H", "2a", 0.1274, 0.5873, 0.7638], ["H", "2a", 0.1832, 0.041, 0.9069], ["H", "2a", 0.1266, 0.5925, -0.0084], ["H", "2a", 0.1518, 0.732, 0.5833], ["H", "2a", 0.2279, 0.3064, 0.7911], ["H", "2a", 0.2113, 0.9397, 0.6006], ["H", "2a", 0.2332, 0.4843, 0.4898], ["H", "2a", 0.2698, 0.1731, 0.0847], ["H", "2a", 0.2711, 0.2754, 0.5146], ["H", "2a", 0.3521, 0.4112, 0.629], ["H", "2a", 0.3734, 0.1048, 0.2651], ["H", "2a", 0.3548, 0.5795, 0.3355], ["H", "2a", 0.3823, 0.8208, 0.5281], ["H", "2a", 0.4356, 0.4323, 0.2457], ["H", "2a", 0.4275, 0.3907, 0.0442], ["H", "2a", 0.4436, 0.7421, 1], ["H", "2a", 0.4452, 0.128, 0.749], ["O", "2a", 0.0391, 0.7539, 0.3526], ["O", "2a", 0.1019, 0.0166, 0.3877], ["O", "2a", 0.1366, 0.1181, 0.1093], ["O", "2a", 0.269, 0.5856, 0.0546], ["O", "2a", 0.3177, 0.8849, 0.1924], ["O", "2a", 0.4755, 0.2792, 0.0573]], "relaxed_in": "r²SCAN+rVV10", "starting_structure": "a measured one from the Crystallography Open Database"}, "ground_state": {"method": "r²SCAN+rVV10", "program": "our DFT code", "energy_above_hull_meV_per_atom": 149, "magnetic_order": "none"}, "notes_on_the_results": {"notes": ["The basins leave out 3% of the cell, where the density is under 0.001 electrons per bohr³.", "The remaining notes are on the crystal's structure and ground state.", "Its volume ends 8% smaller than in the measured structure from which it began. The calculation leaves out thermal and zero-point expansion."]}, "run_times": {"this_property": ["Our DFT code, r²SCAN+rVV10 single point with Bader charges (72 atoms, 72 k-points): 43 s on 16 vCPUs (Intel Xeon)."]}}